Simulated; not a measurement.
{"formula": "Ca2Pt2Ga", "space_group": "C2/c", "property": "surface energy and work function", "of": {"face": "(0 0 1)", "terminations": ["Ga, with Ca at 0.76 Å beneath it as cut", "Ca, with 2 Pt at 1.14 Å beneath it as cut"]}, "method": {"name": "r²SCAN on a slab", "program": "dft", "known_error": "In our r²SCAN tests, work functions were 0.2 eV too low on average and up to 0.7 (37 faces of 16 crystals), and five elements' mean surface energies within 21% of measurement; compounds' are untested."}, "notes": ["The surface stress is rough: in our test on one face of a metal, it went from 0.8 to 1.9 N/m with the mesh and the thickness.", "The cut breaks 14.4 Ca–Ga (3.31 to 3.42 Å), 14.4 Ca–Pt (3.07 to 3.09 Å), 10.8 Ca–Ca (3.60 to 3.62 Å) and 7.2 Pt–Ga (2.53 to 2.57 Å) bonds per nm², for the two new faces together.", "The slab's two sides differ, so its energy and stress are their means, and any pair of numbers is in the order of the terminations.", "The slab is bare and stoichiometric. A learned potential (PET-OMat) chose its cut and starting positions, from which r²SCAN relaxed it, with its middle held. A reconstruction may have been missed, and no other thickness was tried.", "The values leave out spin–orbit coupling."], "values": {"mean_surface_energy_J_per_m2": 1.13, "work_function_eV": [3.49, 2.49], "mean_tensile_surface_stress_averaged_over_directions_N_per_m": 1.3, "outer_atoms_move_out_from_slab_middle_A": [{"Ga": -0.21}, {"Ca": -0.14}]}, "structure": {"cell": {"a": 9.816, "b": 5.656, "c": 7.786, "beta": 102.49}, "sites": [["Ca", "8f", 0.1499, 0.1365, 0.1496], ["Pt", "8f", 0.1303, 0.3658, 0.5031], ["Ga", "4e", 0, 0.6264, 0.25]], "relaxed_in": "r²SCAN", "starting_structure": "a calculated one from the Materials Project", "slab": {"atoms": 20, "thickness_A": 15.2, "surface_cell": {"a": 5.66, "b": 5.66, "gamma": 120.1}}}, "ground_state": {"method": "r²SCAN", "program": "dft", "energy_above_hull_meV_per_atom": 0, "magnetic_order": "none"}, "notes_on_the_results": {"notes": ["Another cut of this face gives 1.1 J/m², as the mean of its two sides.", "Another cut of this face gives 1.11 J/m²."]}, "run_times": {"this_property": ["The learned potential PET-OMat, first guess at the structure, which DFT may not use (10 atoms): 7 s on 4 vCPUs (AMD EPYC).", "The learned potential PET-OMat, screening and relaxations of candidate slabs, 3 runs (at most 112 atoms): from 34 s (1 face) to 2.2 min (15 faces) on 16 vCPUs, summing to 3.8 min.", "r²SCAN relaxation in a fixed cell, 5 runs (cell with vacuum): from 51 s (30 atoms, 35 k-points, 5 steps) to 2.7 min (40 atoms, 28 k-points, 6 steps) on 16 vCPUs (AMD EPYC), summing to 6.9 min.", "r²SCAN single point, 10 runs: from 24 s (10 atoms, 900 k-points) to 2.1 min (40 atoms, 60 k-points, cell with vacuum) on 16 vCPUs (AMD EPYC), summing to 12 min.", "Together these used 6.0 vCPU-hours.", "These runs were for 5 cuts of its faces together."]}}